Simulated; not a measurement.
{"step": "RhO(cod)* → Rh(cod)* + O*", "abbreviations": {"cod": "1,5-cyclooctadiene, C8H12"}, "face": "Rh(100)", "about": "Part of a network of reactions for the thermal atomic layer deposition of Rh on itself. The slab was cut from the crystal at rev-vdW-DF2's lattice (a = 3.811 Å), and is 7.6 Å thick, with its lowest 60% of atoms held. In rev-vdW-DF2 its surface energy is 14% above that of the lowest face that was tried, (111). In rev-vdW-DF2's tests of this slab with Cl, CO and an adatom, a finer k-mesh than the energies' moved an energy of adsorption by up to 0.01 eV (0.6%), a wider cell (where the site was the same) by 0.007 eV (0.4%), and more held layers by 0.02 eV (1.1%), where the percentages are of those energies' mean size.", "method": "Plane-wave PAW DFT in our DFT code. rev-vdW-DF2 made the structures and vibrations, from starts that learned potentials proposed, and r²SCAN+rVV10, optB88-vdW and RPBE are single points on those structures. optB88-vdW is close kin to rev-vdW-DF2, so their agreement shows little, and RPBE has no dispersion, so it binds large fragments too weakly. A star marks what is adsorbed. Each fragment is alone in its cell on a clean face, where a film that grows is crowded and rough. Energies are electronic, with no zero-point energy unless they say so. The slab is Rh125, with its lowest 75 atoms held, in a cell of 1.82 nm² by 27.5 Å, with a dipole correction. Its k-mesh is 2×2 shifted for structures and 3×3 shifted for energies, which are extrapolated from a Gaussian smearing of 0.2 eV. Each energy had a search for lower electronic states. rev-vdW-DF2's also tested for a magnet, and the other methods have spin only where it found one. Wavenumbers are with the slab held still, so by the reduced mass the stretch of a bond to one of its atoms is too low, by up to about half where that atom is much the lighter. Reactants and products are each at their lowest found, and apart, from runs that aren't among those timed here. Atoms count as bonded within 1.22 times the sum of their covalent radii plus 0.1 Å, and hollows of different stacking aren't told apart.", "search": "The learned potential PET-MAD began 18 scans and 40 guesses with the bonds half made, and refined the lowest, which it also tried at 24 other places. Another learned potential climbed from 32 copies of the lowest tops. DFT tried 4 of the lowest paths, and a lower one may exist. Moves between sites and conformers are taken to be faster than the step. One calculator jumped between all these structures, which is the likely cause of any warning on its trajectory's energy.", "known_errors": ["Against 15 barriers of small molecules on Ru, Rh, Ir and NiAl, derived from measurements (three are those of functionals that match molecular beams, one of them RPBE), the mean absolute error was 0.41 eV (46% of the mean size) in rev-vdW-DF2, 0.50 (55%) in r²SCAN+rVV10, 0.35 (39%) in optB88-vdW and 0.16 (18%) in RPBE. On average rev-vdW-DF2 put the 7 from the gas 0.56 eV (77%) too low, the 5 splittings on the surface 0.29 eV (31%) too low and the 3 recombinations 0.28 eV (22%) too high. In rev-vdW-DF2, 29 differences between them of over 0.2 eV (0.87 on average) were 58% off, and 86% had the right sign. So rev-vdW-DF2 missed our pass mark (0.2 eV and 25%, with differences under 50% off and 85% right in sign). RPBE met it. Trends between faces are barely tested. No measured case had a halogen, a precursor or a large ligand, or was on Mo or a silicide.", "In all 26 whole reactions that were checked against tabulated enthalpies (of metal halides, carbonyls and RuO₄), all four methods put the way from the gaseous precursor to the film too far uphill, by a mean 1.6 to 1.9 eV a molecule (47% to 57% of the mean size). Their spread doesn't show this error, and how it's shared among the steps is unknown.", "A random 162 steps were searched again on PET-MAD alone, about three times as hard and from another seed. In rev-vdW-DF2 its top was over 0.1 eV lower (about 14% of a typical barrier) in 24, and that much higher in 11. Only 10 of the lower ones were converged saddles that lead to the products, and those were at most 0.5 eV lower.", "As a test of the program alone, VASP made r²SCAN+rVV10 single points on the same structures for 1099 steps of smaller fragments without spin. Its barriers differed from our DFT code's by a mean 0.004 eV (0.6% of their mean size), and by at most 0.03."], "outcome": "The top is a saddle that was converged on DFT's forces, with a negative curvature along its mode. DFT relaxations from its two sides gave the structures before and after it. Those could stop at 0.05 eV/Å, so either may be a shelf and no true minimum.", "top_above_the_reactants_eV": {"rev-vdW-DF2": 0.17, "r²SCAN+rVV10": 0.17, "optB88-vdW": 0.15, "RPBE": 0.12, "range": "0.05 eV, 33% of their mean size (0.02 eV without RPBE)"}, "reaction_energy_eV": {"rev-vdW-DF2": -0.07, "r²SCAN+rVV10": -0.06, "optB88-vdW": -0.09, "RPBE": -0.18, "range": "0.12 eV, of values near zero (0.03 eV without RPBE)", "signs": "agree"}, "rates": {"about": "By transition-state theory, at kT/h over the highest in free energy of the top and the two sides, with no tunnelling, diffusion or count of equivalent paths. Where two fragments meet, a constant is per site, and is to be multiplied by both coverages. The adsorbate's atoms vibrate harmonically on a rigid slab, with imaginary modes and those under 50 cm⁻¹ raised to that, which understates the entropy of what is loosely bound.", "°C": [200, 300, 400], "forward": {"rev-vdW-DF2_zero_point_change_to_the_top_eV": -0.03, "rev-vdW-DF2_prefactor_over_the_top_at_300_°C_per_s": "5.8e+12", "log10_rate_constant_per_s": {"rev-vdW-DF2": [11.3, 11.6, 11.8], "r²SCAN+rVV10": [11.2, 11.5, 11.8], "optB88-vdW": [11.5, 11.8, 11.9], "RPBE": [11.7, 12.0, 12.1], "range": [0.5, 0.5, 0.3], "range_without_RPBE": [0.3, 0.3, 0.1]}}, "backward": {"rev-vdW-DF2_zero_point_change_to_the_top_eV": -0.01, "rev-vdW-DF2_prefactor_over_the_top_at_300_°C_per_s": "1.6e+12", "log10_rate_constant_per_s": {"rev-vdW-DF2": [9.8, 10.3, 10.6], "r²SCAN+rVV10": [9.9, 10.3, 10.6], "optB88-vdW": [9.8, 10.3, 10.6], "RPBE": [9.0, 9.6, 10.0], "range": [0.9, 0.7, 0.6], "range_without_RPBE": [0.1, 0.0, 0.0]}}}, "in_rev-vdW-DF2": {"apart": {"RhO(cod)*": "Rh to 4 Rh; O to 2 Rh", "Rh(cod)*": "Rh to 4 Rh", "O*": "O to 4 Rh"}, "along_the_path": {"before": {"eV_against_the_top_on_the_structures_mesh": -0.15, "parting_Rh1–O22_Å": 2.08, "bonded": "Rh to 4 Rh; O to 2 Rh"}, "top": {"eV_against_the_top_on_the_structures_mesh": 0.0, "parting_Rh1–O22_Å": 2.94, "bonded": "Rh to 4 Rh; O to 4 Rh"}, "after": {"eV_against_the_top_on_the_structures_mesh": 0.0, "parting_Rh1–O22_Å": 3.01, "bonded": "Rh to 4 Rh; O to 3 Rh"}}, "at_the_top": {"bonds_to_the_slab_Å": {"Rh1–Rh(s)": [2.62, 2.63, 2.68, 2.69], "O22–Rh(s)": [2.03, 2.11, 2.17, 2.38]}, "own_bonds_Å": {"Rh1–C2": 2.18, "Rh1–C4": 2.21, "C2–C4": 1.4, "C4–C6": 1.51, "C6–C9": 1.54, "Rh1–C12": 2.21, "C9–C12": 1.52, "Rh1–C14": 2.17, "C12–C14": 1.41, "C14–C16": 1.51, "C2–C19": 1.51, "C16–C19": 1.54}, "bader_charge_e": -0.51, "bader_charges_e": {"Rh1": 0.24, "C2": -0.09, "C4": -0.08, "C6": 0.04, "C9": 0.05, "C12": -0.08, "C14": -0.08, "C16": 0.05, "C19": 0.06, "O22": -0.81}, "work_function_eV": {"clean": 5.37, "with_it": 4.61}, "d_band_centre_of_the_bonded_atoms_when_clean_eV": -1.69, "largest_move_of_a_slab_atom_Å": 0.08, "wavenumbers_cm-1": "26 40 55 83 99 104 166 167 173 210 219 246 299 310 336 382 393 440 477 514 653 669 742 754 803 808 825 850 868 922 946 962 972 990 1051 1070 1139 1155 1165 1202 1209 1220 1281 1287 1318 1322 1348 1353 1404 1415 1434 1460 1466 1476 2886 2898 2912 2914 2948 2959 2962 2965 2984 2997 3000 3013", "structure_Å": "Rh1 0.00 0.00 1.87; C2 -1.21 -0.41 3.64; H3 -1.72 -1.33 3.34; C4 -1.68 0.78 3.08; H5 -2.59 0.73 2.47; C6 -1.31 2.17 3.55; H7 -1.57 2.87 2.74; H8 -1.94 2.46 4.41; C9 0.18 2.34 3.90; H10 0.45 3.40 3.75; H11 0.36 2.13 4.97; C12 1.11 1.49 3.06; H13 1.76 2.05 2.38; C14 1.55 0.19 3.38; H15 2.48 -0.14 2.89; C16 1.13 -0.64 4.57; H17 1.36 -1.69 4.34; H18 1.75 -0.37 5.45; C19 -0.37 -0.50 4.90; H20 -0.55 0.37 5.54; H21 -0.68 -1.38 5.48; O22 -0.12 -2.83 1.08; Rh(s) -1.35 -1.35 0.07; Rh(s) -1.37 1.39 0.03; Rh(s) 1.35 -1.30 0.03; Rh(s) 1.35 1.41 0.02; Rh(s) -1.39 -4.04 0.05; Rh(s) 1.30 -3.98 0.05"}}, "notes": ["Whatever has over nine atoms other than H is in a wider cell than the rest. Each energy is taken against its own cell's clean slab."], "doubts": ["Some of these results are doubtful; see the notes after them."], "notes_on_the_results": {"doubts": ["On a rigid slab the saddle has no imaginary mode, so its lowest one is left out of the rates."]}, "run_times": ["a search for a fragment's poses with the learned potential PET-MAD (147 atoms): 1,194 s on 16 vCPUs (Intel Xeon).", "a search for a step's saddles with the learned potential PET-MAD (147 atoms): 906 s on 16 vCPUs (AMD EPYC).", "rev-vdW-DF2 search for a saddle and its ends in our DFT code, with the learned potential PET-MAD choosing the steps, 3 runs (147 atoms): 1,304 to 9,912 s each on 16 vCPUs (AMD EPYC, Intel Xeon).", "rev-vdW-DF2 relaxation of a slab in our DFT code (125 atoms): 209 s on 16 vCPUs (Intel Xeon).", "a run of our DFT code that needed more memory, 2 runs (125 to 147 atoms): 269 to 1,071 s each on 16 vCPUs (AMD EPYC, Intel Xeon).", "rev-vdW-DF2 single point on a slab in our DFT code, with a search for lower electronic states, 2 runs (125 to 147 atoms): 946 to 957 s each on 32 vCPUs (Intel Xeon).", "r²SCAN+rVV10 single point on a slab in our DFT code, with a search for lower electronic states, 2 runs (125 to 147 atoms): 551 to 1,561 s each on 16 vCPUs (Intel Xeon).", "optB88-vdW single point on a slab in our DFT code, with a search for lower electronic states, 2 runs (125 to 147 atoms): 174 to 224 s each on 16 vCPUs (AMD EPYC).", "RPBE single point on a slab in our DFT code, with a search for lower electronic states, 2 runs (125 to 147 atoms): 101 to 133 s each on 16 vCPUs (AMD EPYC).", "rev-vdW-DF2 single point on a slab in our DFT code, with a search for lower electronic states (125 atoms): 273 s on 16 vCPUs (Intel Xeon).", "searches for saddles and their ends with a learned potential, and not DFT (147 atoms): 21 s on one shared H100.", "rev-vdW-DF2 relaxation of a held top in our DFT code, with the learned potential PET-MAD choosing the steps (147 atoms): 262 s on 16 vCPUs (Intel Xeon).", "rev-vdW-DF2 force constants of an adsorbate by finite differences in our DFT code, 4 runs (147 atoms): 1,273 to 2,331 s each on 16 vCPUs (AMD EPYC)."]}